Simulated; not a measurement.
{"material": "amorphous Ge₂₇Si₂₂Sb₁₂Se₃₉", "nominal_atomic_percent": {"Ge": 27.0, "Sb": 12.0, "Se": 39.0, "Si": 22.0}, "how_its_cells_were_made": "A learned potential (a NEP) cooled 6 melts of about 100 atoms (starting temperature 1200 K) at 0.7 K/ps, under 0.3 GPa, and another, PET-MAD, annealed them. VASP, in r²SCAN+rVV10 without spin, then relaxed each glass's atoms and volume at 0 K. The melts were cooled under a load, which was chosen to bring six trial glasses near their measured densities. So fast a quench leaves more disorder than a real glass has, and the composition may really crystallise or unmix.", "cell": "Number 5 of 6. One cell's values scatter about the glass's.", "atoms_in_the_cell": {"Ge": 27, "Sb": 12, "Se": 39, "Si": 22}, "structure": {"method": "A learned potential's quench, last relaxed in r²SCAN+rVV10 by our DFT code.", "cubic_cell_side_angstrom": 13.869, "positions_angstrom": {"Ge": [[12.44, 2.95, 4.19], [4.88, 6.31, 13.8], [8.96, 8.47, 6.57], [12.51, 5.76, 9.96], [2.27, 2.94, 11.65], [0.87, 10.24, 4.64], [10.19, 3.82, 0.43], [6.34, 9.77, 0.0], [11.57, 2.29, 7.63], [4.42, 2.58, 1.93], [7.31, 12.25, 7.92], [7.29, 6.8, 7.05], [5.72, 10.48, 11.33], [5.37, 7.99, 8.02], [4.96, 3.79, 4.16], [9.12, 3.63, 4.72], [3.96, 5.94, 7.77], [4.35, 13.81, 5.66], [13.64, 13.71, 2.49], [3.75, 2.33, 5.9], [7.94, 10.98, 10.11], [9.21, 1.19, 5.25], [2.8, 13.36, 3.83], [8.35, 10.84, 6.07], [4.71, 9.91, 6.44], [2.14, 7.36, 6.84], [3.22, 5.44, 3.2]], "Sb": [[6.57, 8.03, 10.43], [1.36, 3.64, 9.11], [1.86, 1.61, 2.48], [8.28, 3.06, 2.16], [6.9, 4.35, 6.05], [0.16, 1.36, 8.07], [9.03, 5.46, 8.66], [9.24, 0.41, 2.67], [1.09, 2.48, 5.29], [11.3, 4.5, 6.1], [4.05, 2.71, 8.55], [7.64, 1.02, 7.45]], "Se": [[4.67, 3.47, 11.84], [10.68, 8.37, 8.24], [6.41, 9.98, 4.65], [12.43, 13.72, 11.06], [0.62, 11.53, 12.93], [10.42, 6.12, 1.21], [2.87, 9.05, 11.89], [13.41, 4.63, 2.71], [5.74, 0.02, 10.73], [3.14, 6.01, 10.2], [10.16, 6.29, 11.1], [12.11, 8.77, 2.39], [0.23, 6.46, 5.71], [7.12, 7.15, 2.72], [5.21, 0.73, 0.6], [13.78, 6.94, 11.75], [7.05, 5.32, 13.43], [6.2, 13.74, 4.11], [10.87, 11.97, 8.19], [2.19, 0.53, 11.64], [11.29, 11.8, 0.42], [1.5, 4.02, 13.7], [10.04, 7.59, 4.68], [7.15, 4.2, 9.87], [7.25, 11.54, 1.45], [12.04, 2.23, 0.54], [7.99, 1.82, 12.71], [1.05, 8.73, 8.53], [12.47, 3.56, 11.22], [3.6, 11.44, 2.56], [0.6, 12.7, 4.69], [1.76, 8.3, 1.47], [9.05, 12.62, 11.49], [11.4, 0.57, 5.94], [8.53, 8.78, 13.5], [3.17, 12.22, 8.86], [12.87, 9.77, 6.03], [11.76, 9.81, 11.16], [9.93, 11.32, 4.31]], "Si": [[10.38, 4.14, 11.87], [1.57, 7.74, 10.51], [0.27, 9.79, 2.38], [11.67, 1.3, 2.58], [8.76, 2.85, 10.77], [5.8, 11.74, 3.13], [8.29, 6.82, 0.77], [10.21, 10.22, 9.52], [3.5, 4.55, 0.87], [1.16, 4.93, 4.28], [5.35, 8.05, 1.57], [3.64, 0.4, 9.85], [5.76, 1.55, 12.43], [9.69, 1.57, 9.01], [3.44, 7.87, 3.06], [12.3, 11.76, 12.23], [11.3, 9.44, 4.4], [4.42, 7.35, 11.65], [10.47, 13.44, 9.92], [4.9, 12.14, 7.33], [2.89, 8.96, 5.17], [13.5, 11.71, 1.1]]}}, "density": {"method": "The volume that VASP's r²SCAN+rVV10 gave after the learned potential's quench.", "known_error": "It was about 4% under the measured density in 32 chalcogenide glasses and films.", "g_per_cm3": 4.43}, "thermal_conductivity": {"method": "Calculated by the harmonic theory of Allen and Feldman, in r²SCAN+rVV10 without spin, by our plane-wave PAW DFT code. That relaxed the cell's atoms again at its volume, to 0.003 eV/Å, and found its force constants by perturbation theory, at 300 eV and Γ. They were interpolated to 4×4×4 wavevectors. The long-ranged forces of the Born charges are left out in this cell, where the filled and empty levels at that k-point, which may be a defect's, lie within 0.5 eV, and the levels there are smeared by 0.05 eV. A mode's diffusivity sums its couplings to the others by the heat flux, and we gave that sum's delta function a Gaussian's standard deviation of 0.5 meV, which is four spacings of the lower half of the modes. The modes have Bose–Einstein statistics, and the structure is frozen at every temperature. Anharmonicity, the long free paths of sound waves, any electrons' heat and a film's interfaces are left out.", "known_error": "It usually reads low, and it failed its check on changes. For about 35 chalcogenide glasses and films at room temperature, it gave a median of about 0.75 of the measured value, and 0.6 to 1.15 for eight in ten. Most bulk selenides read about 0.7, as did Ge₂Sb₂Te₅, the best-measured film, while one laboratory's films and two Te-rich glasses mostly read high. It followed the changes among bulk Ge–Ga–Se glasses, but among like tellurides it did worse than assuming none. Other temperatures are unchecked, and many such glasses soften or crystallise below 600 K.", "at_300_k_w_per_m_k": 0.193, "along_x_y_and_z_at_300_k_w_per_m_k": [0.192, 0.183, 0.205], "by_temperature_w_per_m_k": {"100 K": 0.171, "150 K": 0.183, "200 K": 0.189, "250 K": 0.192, "300 K": 0.193, "400 K": 0.195, "500 K": 0.196, "600 K": 0.196}}, "run_times": ["r²SCAN+rVV10 relaxation, perturbation theory and Allen–Feldman sums in our DFT code (100 atoms): 515 s on 16 vCPUs (AMD EPYC)."]}